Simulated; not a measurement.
{"formula": "YInF6", "space_group": "Fm-3m", "property": "Bader charges", "method": {"name": "r²SCAN, with Bader's analysis of the density", "program": "our DFT code", "known_error": "In our tests on over 100 crystals, our DFT code's and VASP's mean charges of an element differed by 0.01 e in the median, and by about 0.3 e at most, in perchlorates, where our DFT code's match a calculation with all the electrons."}, "notes": ["A Bader charge is not an oxidation state: in a salt it's usually smaller, and in an alloy it also counts how the atoms share the space.", "Our own script averages the atoms' charges, and gives any maximum of the density on a bond between two like atoms of a non-metal or metalloid to those atoms.", "The remaining notes are on the crystal's structure and ground state.", "The gap of a halide in r²SCAN is typically 25 to 35% too narrow, by our tests."], "structure": {"cell": {"a": 8.488}, "sites": [["Y", "4a", 0, 0, 0], ["In", "4b", 0.5, 0.5, 0.5], ["F", "24e", 0.2558, 0, 0]], "relaxed_in": "r²SCAN", "starting_structure": "a calculated one from the Alexandria database"}, "values": {"mean_charges_e": {"Y": 2.44, "In": 2.26, "F": -0.78}, "mean_basin_volumes_Å3": {"Y": 12.5, "In": 11.1, "F": 17.7}}, "ground_state": {"method": "r²SCAN", "program": "our DFT code", "energy_above_hull_meV_per_atom": 53, "magnetic_order": "none"}, "notes_on_the_results": {"notes": ["The basins leave out 15% of the cell, where the density is under 0.001 electrons per bohr³."]}, "run_times": {"this_property": ["Our DFT code, r²SCAN single point with Bader charges (8 atoms, 6×6×6 k-mesh): 5 s on 4 vCPUs (AMD EPYC)."]}}